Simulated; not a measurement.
{"title": "AsH₃(g) → AsH₂* + H*, at the two atoms of the upper terrace's last dimer (bare Si and bare Si) on Si(001)-2×1 with rebonded SB steps", "sort": "dissociative adsorption", "process": "epitaxy on Si from the vapour, or its doping, pretreatment or contamination", "equation": "AsH₃(g) → AsH₂* + H*", "surface": "Si(001)-2×1 with rebonded SB steps: a strip of the top layer, three dimers long, that repeats every eight surface spacings. The steps cross its dimer rows, and the lower terrace's first atoms are bonded to their edges. It is clean. The site is the two atoms of the upper terrace's last dimer (Si and Si), which are bare. In the equation, * marks a group on the surface.", "molecules": ["arsine"], "series": [{"series": "dissociative adsorption, as the site changes (reaction: AsH₃(g) → AsH₂* + H*; crystal: Si; face: (001)-2×1 with rebonded SB steps; cover of the other sites: none)", "what_changes": "the site", "here": "at the two atoms of the upper terrace's last dimer (bare Si and bare Si)"}, {"series": "dissociative adsorption, as the reaction changes (crystal: Si; face: (001)-2×1 with rebonded SB steps; cover of the other sites: none; at the two atoms of the upper terrace's last dimer (bare Si and bare Si))", "what_changes": "the reaction", "here": "AsH₃(g) → AsH₂* + H*"}, {"series": "dissociative adsorption, as the cover of the other sites changes (reaction: AsH₃(g) → AsH₂* + H*; crystal: Si; face: (001)-2×1 with rebonded SB steps; at the two atoms of the upper terrace's last dimer (bare Si and bare Si))", "what_changes": "the cover of the other sites", "here": "none"}], "method": {"slab": "The slab has 7 atomic layers, and was built at the bulk's r²SCAN+rVV10 lattice constants. Its lowest two layers are held, as is the underside's ending of H. The top's reconstruction and cover were chosen, and weren't tested against others. For this record DFT relaxed all but the 128 held atoms of the slab's 268 (Si₂₀₄H₆₄), in a periodic cell of 15.37 by 30.75 Å at 90° (4.73 nm²) that is 25 Å high.", "dft": "Plane-wave PAW DFT in our DFT code, with a cutoff of 510 eV (around which the plane waves fade out), the single k-point (0.25, 0.25), Gaussian smearing of 0.02 eV and a dipole correction. Each gas is one molecule in a box, at the same cutoff. Structures were converged on r²SCAN+rVV10's own forces, to 0.03 eV/Å unless a doubt says otherwise, by our optimiser, in which a learned potential only chooses the next point. Each energy is then a single point with a search for lower electronic states, magnetic ones included. The values in HSE06-D3(BJ), rev-vdW-DF2 and RPBE are such single points on r²SCAN+rVV10's structures, and not those methods' own minima or saddles. RPBE has no dispersion term, so can put a state that dispersion binds, as it does a large adsorbed molecule, far too high.", "search": "Paths were searched with the potential PET-MAD (PET-MAD-S 1.6, learned from r²SCAN without spin), with D3(BJ) added. From 2 choices of reacting atoms it relaxed 215 poses with the bonds half made, tried to climb from 30 of them to saddles, and drove the bonds from 20 other starts, and found 15 paths, repeats included. Some of those tries were on this slab with its other bare atoms of group IV capped by H, since the potential can let them catch the fragments. A saddle from there was only a first guess on the bare slab. 3 of the lowest paths were then tried in DFT. The record gives one that runs downhill from the gas if there is one, and otherwise the lowest, preferring those without side reactions. Each saddle has a negative curvature in DFT, and was followed down on both sides. A lower path, or another reaction altogether, may exist. Any barrier between the gas and the path's start wasn't searched for in DFT.", "zero_point_terms": "They are harmonic, from the vibrations of 11 atoms at and around the reacting bonds, with all the others held. Each is for r²SCAN+rVV10's own states, and needn't suit a method whose value is between others.", "warnings": "The optimiser's points go through the program's interface for dynamics, which can warn of a trajectory's energy whenever the search jumps to an unrelated structure. A real change of electronic state at a given structure shows against its single point, and is then listed as a doubt."}, "known_errors": ["This sort of step missed our check against measurements. Against 3 measured activation energies of hydrides' and HCl's sticking on Si(001) and Ge(001), with zero-point terms added and the lowest of our mechanisms for each, r²SCAN+rVV10 was off by 0.33 eV on average (98% of their mean size), and too low in each. On the same structures the error was 0.26 eV (77%) in HSE06-D3(BJ), 0.21 eV (62%) in rev-vdW-DF2, 0.19 eV (57%) in RPBE. An apparent activation energy of sticking is only a rough measure of the saddle's energy from the gas.", "In 94 random steps of this kind, a second search with two to four times the tries found a path more than 0.1 eV lower, or one with no barrier, in 6, where barriers averaged 1.0 eV. Six slower ones hadn't ended, and neither search can find a mechanism that wasn't among its routes.", "On our structures, mostly of non-metals, VASP's single points repeated 133 of r²SCAN+rVV10's barriers to 0.008 eV on average (1% of their mean size), and 159 reaction energies to 0.012 eV (1%). A finer k-mesh moved such values by under 0.01 eV on average (under 1%), and by 0.17 eV at most.", "Energies are electronic ones, extrapolated to no smearing, with no zero-point, thermal or entropy terms and no spin–orbit coupling. They hold for this slab and coverage, and the slab's size wasn't varied for this case."], "doubts": ["Some of these results are doubtful; see the notes after them."], "reacting_bonds": {"site_and_mechanism": "AsH₂ goes to a surface Si atom and H to the other", "bonds_to_form": ["As269–Si4", "H270–Si3"], "bonds_to_break": ["As269–H270"]}, "outcome": "One saddle was found on the path.", "values": [{"quantity": "barrier", "definition": "The energy of the saddle less that of the path's start.", "eV": {"r²SCAN+rVV10": 0.53, "HSE06-D3(BJ)": 0.59, "rev-vdW-DF2": 0.52, "RPBE": 0.52}, "agreement": "The slab's 3 methods with dispersion span 0.07 eV, or 13% of r²SCAN+rVV10's value.", "zero_point_term_to_add_eV": {"r²SCAN+rVV10": -0.09}}, {"quantity": "saddle's energy from the gas", "definition": "The energy of the saddle less that of the reactants apart. It's negative where the saddle lies below the gas's level.", "eV": {"r²SCAN+rVV10": -0.24, "HSE06-D3(BJ)": -0.42, "rev-vdW-DF2": -0.17, "RPBE": 0.15}, "agreement": "The slab's 3 methods with dispersion agree on the sign, and span 0.25 eV, or 104% of r²SCAN+rVV10's value. RPBE, without dispersion, has the opposite sign to r²SCAN+rVV10.", "zero_point_term_to_add_eV": {"r²SCAN+rVV10": -0.02}}, {"quantity": "reverse barrier", "definition": "The energy of the saddle less that of the path's end.", "eV": {"r²SCAN+rVV10": 2.13, "HSE06-D3(BJ)": 2.07, "rev-vdW-DF2": 1.99, "RPBE": 1.98}, "agreement": "The slab's 3 methods with dispersion span 0.14 eV, or 7% of r²SCAN+rVV10's value.", "zero_point_term_to_add_eV": {"r²SCAN+rVV10": -0.08}}, {"quantity": "adsorption energy", "definition": "The energy of the path's start less that of the reactants apart. It's negative where the gas binds. In that state Si4–As269 formed already, though none of the step's bonds has parted. Only places near the reacting sites were searched.", "eV": {"r²SCAN+rVV10": -0.78, "HSE06-D3(BJ)": -1.01, "rev-vdW-DF2": -0.69, "RPBE": -0.36}, "agreement": "The slab's 3 methods with dispersion agree on the sign, and span 0.32 eV, or 41% of r²SCAN+rVV10's value. RPBE, without dispersion, has the same sign as r²SCAN+rVV10.", "zero_point_term_to_add_eV": {"r²SCAN+rVV10": 0.07}}, {"quantity": "reaction energy", "definition": "The energy of the path's end less that of the reactants apart. It's negative where the step releases energy. The product is the minimum in which this path ends, and may not be the lowest.", "eV": {"r²SCAN+rVV10": -2.38, "HSE06-D3(BJ)": -2.49, "rev-vdW-DF2": -2.16, "RPBE": -1.83}, "agreement": "The slab's 3 methods with dispersion agree on the sign, and span 0.33 eV, or 14% of r²SCAN+rVV10's value. RPBE, without dispersion, has the same sign as r²SCAN+rVV10.", "zero_point_term_to_add_eV": {"r²SCAN+rVV10": 0.07}}], "rate_constants": {"about": "log₁₀ of rates in s⁻¹ over one saddle at one site, by harmonic transition-state theory. Each takes its method's energies, and r²SCAN+rVV10's quantum vibrations of the atoms that the zero-point terms cover, with those under 50 cm⁻¹ raised to that. The spread is that of the methods with dispersion. It isn't the whole error, since tunnelling, other paths, anharmonic motion and the other atoms' entropy are left out. None is given where a barrier is too low for the theory, or from a molecule that the method binds by under 3kT. They haven't been checked against measurements, and aren't rates of growth or etching.", "tables": [{"of": "From the gas over the saddle. It's for a free site and an ideal gas at 1 Torr, and holds while adsorbed molecules mostly desorb again. None is given where they would mostly fill the site.", "rates": [{"celsius": 400, "log10_per_second": {"r²SCAN+rVV10": 4.0, "HSE06-D3(BJ)": null, "rev-vdW-DF2": 3.4, "RPBE": 1.0}}, {"celsius": 600, "log10_per_second": {"r²SCAN+rVV10": 3.7, "HSE06-D3(BJ)": null, "rev-vdW-DF2": 3.2, "RPBE": 1.4}}, {"celsius": 800, "log10_per_second": {"r²SCAN+rVV10": 3.6, "HSE06-D3(BJ)": 4.4, "rev-vdW-DF2": 3.2, "RPBE": 1.7}, "spread_in_decades": 1.2}, {"celsius": 1000, "log10_per_second": {"r²SCAN+rVV10": 3.5, "HSE06-D3(BJ)": 4.2, "rev-vdW-DF2": 3.2, "RPBE": 1.9}, "spread_in_decades": 1.0}]}, {"of": "From the path's start over the saddle. The molecule can desorb instead, so this doesn't rank gases by how readily they react.", "rates": [{"celsius": 400, "log10_per_second": {"r²SCAN+rVV10": 9.2, "HSE06-D3(BJ)": 8.8, "rev-vdW-DF2": 9.3, "RPBE": 9.4}, "spread_in_decades": 0.5}, {"celsius": 600, "log10_per_second": {"r²SCAN+rVV10": 10.1, "HSE06-D3(BJ)": 9.7, "rev-vdW-DF2": 10.1, "RPBE": 10.2}, "spread_in_decades": 0.4}, {"celsius": 800, "log10_per_second": {"r²SCAN+rVV10": 10.6, "HSE06-D3(BJ)": 10.3, "rev-vdW-DF2": 10.6, "RPBE": 10.7}, "spread_in_decades": 0.3}, {"celsius": 1000, "log10_per_second": {"r²SCAN+rVV10": 10.9, "HSE06-D3(BJ)": 10.7, "rev-vdW-DF2": 11.0, "RPBE": null}, "spread_in_decades": 0.3}]}, {"of": "Backwards from the path's end over the saddle.", "rates": [{"celsius": 400, "log10_per_second": {"r²SCAN+rVV10": -2.3, "HSE06-D3(BJ)": -1.9, "rev-vdW-DF2": -1.2, "RPBE": -1.2}, "spread_in_decades": 1.1}, {"celsius": 600, "log10_per_second": {"r²SCAN+rVV10": 1.3, "HSE06-D3(BJ)": 1.6, "rev-vdW-DF2": 2.1, "RPBE": 2.2}, "spread_in_decades": 0.8}, {"celsius": 800, "log10_per_second": {"r²SCAN+rVV10": 3.5, "HSE06-D3(BJ)": 3.8, "rev-vdW-DF2": 4.2, "RPBE": 4.3}, "spread_in_decades": 0.7}, {"celsius": 1000, "log10_per_second": {"r²SCAN+rVV10": 5.1, "HSE06-D3(BJ)": 5.3, "rev-vdW-DF2": 5.7, "RPBE": 5.7}, "spread_in_decades": 0.6}]}]}, "notes": ["HSE06-D3(BJ)'s values are less sure, since the program warned of the surface before the step, the path's start, the saddle and the path's end (dispersion reference change)."], "states": {"about": "All of these are r²SCAN+rVV10's, unless a key names another method. An atom's number is its place in the cell, and a bonded neighbour is any atom within about 1.3 times the sum of the covalent radii, which at a saddle can be a mere contact. Energies count from the surface before the step, with any arriving gas far away. An imaginary wavenumber is from DFT's curvature along a direction that the optimiser's model gave, so its size is a lower limit. Stiff vibrations are the harmonic ones above 1300 cm⁻¹, of the atoms around the reacting bonds alone. Bader's charges are left out where their basins were doubtful, and on a slab with covalent bonds between like atoms, where their signs can mislead. Löwdin's are on another scale, and are too positive by the electrons that their orbitals miss, as their mean shows. A slab's gap and edges are those of the whole thin slab at its k-points, surface states and underside included, so they aren't the material's own. Those points omit Γ, so they can overstate even the slab's gap, and serve only to compare states. Where a molecule has no bound empty level, its LUMO is a state of its box. The dipole is the whole cell's, and is positive where its positive end is on top.", "in_order": [{"state": "the surface before the step", "is": "a minimum", "bonded_neighbours_Å": {"Si3": "Si4 2.31, Si27 2.44, Si31 2.46", "Si4": "Si3 2.31, Si28 2.35, Si32 2.43, Si59 2.86"}, "loewdin_charges_e": {"Si3": -0.09, "Si4": 0.18, "mean of all atoms": 0.04}, "gap_eV": {"r²SCAN+rVV10": 0.39, "HSE06-D3(BJ)": 0.65}, "band_edges_from_the_vacuum_eV": {"r²SCAN+rVV10": {"highest_filled": -5.05, "lowest_empty": -4.66}, "HSE06-D3(BJ)": {"highest_filled": -5.15, "lowest_empty": -4.49}}, "dipole_e_Å": -0.39}, {"state": "the arriving gas", "is": "a molecule of AsH₃", "lengths_Å": {"As269–H270": 1.52}, "stiff_vibrations_per_cm": [2189, 2204, 2204], "bonded_neighbours_Å": {"As269": "H272 1.52, H271 1.52, H270 1.52", "H270": "As269 1.52"}, "loewdin_charges_e": {"As269": 0.09, "H270": 0.03, "mean of all atoms": 0.04}, "homo_lumo_gap_eV": {"r²SCAN+rVV10": 6.79, "HSE06-D3(BJ)": 6.85}}, {"state": "the path's start", "is": "a minimum", "energy_eV": -0.78, "lengths_Å": {"As269–Si4": 2.43, "H270–Si3": 4.24, "As269–H270": 1.5}, "stiff_vibrations_per_cm": [2178, 2253, 2271], "bonded_neighbours_Å": {"Si3": "Si4 2.42, Si31 2.48, Si27 2.49", "Si4": "Si3 2.42, Si28 2.42, Si32 2.46, As269 2.43", "As269": "H272 1.50, H270 1.50, H271 1.51, Si4 2.43", "H270": "As269 1.50"}, "loewdin_charges_e": {"Si3": -0.18, "Si4": 0.11, "As269": 0.44, "H270": 0.07, "mean of all atoms": 0.04}, "gap_eV": {"r²SCAN+rVV10": 0.41, "HSE06-D3(BJ)": 0.68}, "dipole_e_Å": 0.2}, {"state": "the saddle", "is": "a saddle", "energy_eV": -0.24, "lengths_Å": {"As269–Si4": 2.42, "H270–Si3": 2.16, "As269–H270": 1.63}, "angles_deg": {"H270–As269–Si4": 86, "As269–H270–Si3": 114}, "imaginary_wavenumber_per_cm": 853, "stiff_vibrations_per_cm": [1502, 2098, 2259], "bonded_neighbours_Å": {"Si3": "Si4 2.43, Si27 2.46, Si31 2.47", "Si4": "Si28 2.41, Si3 2.43, Si32 2.45, As269 2.42", "As269": "H272 1.50, H271 1.52, H270 1.63, Si4 2.42", "H270": "As269 1.63"}, "loewdin_charges_e": {"Si3": -0.15, "Si4": 0.09, "As269": 0.31, "H270": 0.06, "mean of all atoms": 0.04}, "gap_eV": {"r²SCAN+rVV10": 0.4, "HSE06-D3(BJ)": 0.67}, "dipole_e_Å": 0.12}, {"state": "the path's end", "is": "a minimum", "energy_eV": -2.38, "lengths_Å": {"As269–Si4": 2.39, "H270–Si3": 1.49, "As269–H270": 3.79}, "stiff_vibrations_per_cm": [2138, 2156, 2171], "bonded_neighbours_Å": {"Si3": "H270 1.49, Si4 2.42, Si27 2.43, Si31 2.46", "Si4": "As269 2.39, Si3 2.42, Si28 2.42, Si32 2.45", "As269": "H272 1.52, H271 1.52, Si4 2.39", "H270": "Si3 1.49"}, "loewdin_charges_e": {"Si3": 0.17, "Si4": 0.12, "As269": 0.03, "H270": -0.04, "mean of all atoms": 0.04}, "gap_eV": {"r²SCAN+rVV10": 0.39, "HSE06-D3(BJ)": 0.67}, "dipole_e_Å": -0.29}]}, "structures": {"about": "Positions in Å of the reacting groups and the atoms that hold them, with the vacuum along +z. The slab is periodic in its plane, so two bonded atoms may be printed a cell apart. The minima and saddles are r²SCAN+rVV10's.", "the path's start": "Si3 8.32 15.00 15.21; Si4 10.67 15.04 14.65; Si27 7.76 13.20 13.59; Si28 11.46 13.02 13.56; Si31 7.80 17.02 13.85; Si32 11.41 17.22 13.77; As269 11.78 15.10 16.82; H270 11.48 16.26 17.73; H271 13.28 15.15 16.76; H272 11.56 13.95 17.75", "the saddle": "Si3 8.36 15.00 15.09; Si4 10.75 15.04 14.69; Si27 7.74 13.17 13.56; Si28 11.47 13.02 13.59; Si31 7.79 17.05 13.83; Si32 11.42 17.21 13.79; As269 10.82 15.29 17.10; H270 9.21 15.48 17.02; H271 11.86 16.09 17.87; H272 10.94 13.95 17.76", "the path's end": "Si3 8.42 15.01 14.93; Si4 10.84 14.97 14.92; Si27 7.75 13.14 13.54; Si28 11.45 13.05 13.58; Si31 7.80 17.11 13.82; Si32 11.42 17.08 13.81; As269 11.61 15.20 17.17; H270 7.92 15.00 16.33; H271 13.05 14.94 16.74; H272 11.38 13.72 17.46"}, "notes_on_the_results": {"doubts": ["Each slab's structure was made without spin, and wasn't made again where a single point found a lower state, to keep the steps buckled. "]}, "run_times": ["relaxations with the learned potential PET-MAD and D3(BJ) (268 atoms): 100 s on 8 vCPUs (AMD EPYC).", "r²SCAN+rVV10 relaxation in our DFT code, with the learned potential PET-MAD choosing the steps, 6 runs (268 to 272 atoms): 208 to 700 s each on 16 vCPUs (AMD EPYC).", "a run of our DFT code that needed more memory, 11 runs (268 to 272 atoms): 148 to 431 s each on 16 vCPUs (AMD EPYC, Intel Xeon).", "r²SCAN+rVV10 single point in our DFT code, with a search for lower electronic states, 9 runs (268 to 272 atoms): 359 to 1,384 s each on 32 vCPUs (AMD EPYC).", "search for the step's paths with the learned potential PET-MAD and D3(BJ), 2 runs (272 to 298 atoms): 5,576 to 9,615 s each on 16 vCPUs (AMD EPYC, Intel Xeon).", "r²SCAN+rVV10 relaxation of a molecule in our DFT code, with the learned potential PET-MAD choosing the steps (4 atoms): 14 s on 8 vCPUs (AMD EPYC).", "r²SCAN+rVV10 single point of a molecule in our DFT code, with a search for lower electronic states (4 atoms): 15 s on 8 vCPUs (AMD EPYC).", "r²SCAN+rVV10 search for saddles and their ends in our DFT code, with the learned potential PET-MAD choosing the steps (272 atoms): 3,996 s on 16 vCPUs (AMD EPYC).", "rev-vdW-DF2 single point of a molecule in our DFT code, with a search for lower electronic states (4 atoms): 11 s on 8 vCPUs (AMD EPYC).", "RPBE single point of a molecule in our DFT code, with a search for lower electronic states (4 atoms): 7 s on 8 vCPUs (AMD EPYC).", "HSE06-D3(BJ) single point of a molecule in our DFT code, with a search for lower electronic states (4 atoms): 12 s on 8 vCPUs (AMD EPYC).", "rev-vdW-DF2 single point in our DFT code, with a search for lower electronic states (268 atoms): 178 s on 32 vCPUs (AMD EPYC).", "RPBE single point in our DFT code, with a search for lower electronic states (268 atoms): 358 s on 16 vCPUs (AMD EPYC).", "HSE06-D3(BJ) single point in our DFT code, with a search for lower electronic states (268 atoms): 55 s on one H200.", "rev-vdW-DF2 single points on 3 structures in our DFT code, with a search for lower electronic states (272 atoms): 769 s on 32 vCPUs (AMD EPYC).", "RPBE single points on 3 structures in our DFT code, with a search for lower electronic states (272 atoms): 1,891 s on 16 vCPUs (AMD EPYC).", "HSE06-D3(BJ) single points on 3 structures in our DFT code, with a search for lower electronic states (272 atoms): 193 s on one H200.", "r²SCAN+rVV10 force constants by finite differences in our DFT code, 4 runs (268 to 272 atoms): 1,745 to 3,498 s each on 16 vCPUs (AMD EPYC).", "r²SCAN+rVV10 force constants by finite differences in our DFT code (4 atoms): 38 s on 8 vCPUs (AMD EPYC)."]}